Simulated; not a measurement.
{"formula": "Cs2Li2CeS4", "space_group": "C2/m", "property": "refractive index and optical absorption", "method": {"name": "r²SCAN+rVV10 by independent particles, moved to HSE06's gap, without excitons, local fields, phonons or spin–orbit coupling", "program": "dft", "known_error": "In our tests on 54 crystals with direct gaps over 1.2 eV, it missed the refractive index measured below the gap by 3% on average, while Abbe numbers were about a quarter too high, and absorption near the edge was often only half the measured."}, "notes": ["r²SCAN+rVV10 misplaces the f levels of Ce, so the transitions from or to them are unreliable.", "The onsets share the error of HSE06's gap. In our three tests on gaps that end in an empty f level, HSE06 without spin–orbit coupling lay 0 to 1.1 eV above the measured optical gap.", "Coordinates of k are in the reciprocal axes of the conventional cell.", "The remaining notes are on the crystal's structure and ground state.", "r²SCAN leaves the 4f electron of trivalent Ce at the Fermi level, which can make an insulator a metal. A partly filled 4f shell has several states in r²SCAN, and a calculation can end in one that is up to 0.1 eV per atom above the lowest.", "The gap in r²SCAN+rVV10 is typically 20 to 30% too narrow, by our tests."], "caution": "Some of these results are doubtful; see the notes after them.", "values": {"refractive_index_at_long_wavelengths": 2.16, "electronic_permittivity": 4.67, "refractive_index_at_589_nm": 2.33, "refractive_index_at_589_nm_by_polarisation": {"at 6° from c": 2.19, "along b": 2.4, "nearly perpendicular to the bc plane": 2.41}, "birefringence_at_long_wavelengths": 0.138, "birefringence_at_589_nm": 0.219, "abbe_number": null, "onset_of_direct_absorption_at_1_per_μm_eV": 2.5, "onset_above_band_gap_eV": 0.42, "onset_of_direct_absorption_at_10_per_μm_eV": 2.97, "direct_absorption_at_589_nm_per_μm": 0, "efficiency_of_an_ideal_solar_cell_0.5_μm_thick_by_direct_absorption_percent": 10.3}, "structure": {"cell": {"a": 15.05, "b": 4.179, "c": 7.878, "beta": 108.66}, "sites": [["Cs", "4i", 0.1404, 0, 0.5626], ["Li", "4i", 0.3194, 0, 0.014], ["Ce", "2a", 0, 0, 0], ["S", "4i", 0.1897, 0, 0.145], ["S", "4i", 0.4818, 0, 0.2171]], "relaxed_in": "r²SCAN+rVV10", "starting_structure": "a calculated one from the Alexandria database"}, "ground_state": {"method": "r²SCAN+rVV10", "program": "dft", "energy_above_hull_meV_per_atom": 0, "magnetic_order": "none"}, "notes_on_the_results": {"notes": ["Every transition is moved up by 1.15 eV, which makes the least direct gap 2.34 eV, as in HSE06. The band gap in HSE06 is 2.07 eV, and without phonons nothing is absorbed between the two.", "The transition across r²SCAN+rVV10's least direct gap, at the zone-boundary point k = (1, 0, −0.5), is forbidden or nearly so: its Kane energy 2|p|²/m is under 0.01 eV. The first transition at that point whose mean Kane energy is 1 eV or more lies 2.92 eV higher.", "Some polarisation reaches 1 per μm at 2.46 eV, and at 2.80 eV all of them do, a spread of 0.34 eV. The first polarisation lies along b and the last at 8° from c, 90° apart.", "Up to 9 eV, the mean ε₂, smoothed by 0.1 eV, has peaks of 3.8 at 3.2 eV, 2.9 at 4.9 eV and 6.0 at 7.9 eV.", "The mean index rises by 0.2647 from 656 to 486 nm, for an Abbe number of 5.0, which doesn't count, since the crystal absorbs at or near those wavelengths.", "Sunlight (AM1.5G) offers 13.0 mA/cm² above the band gap of 2.07 eV, of which a film 500 nm thick on a mirror, with no reflection at its front, absorbs 6.4 by direct transitions. With only the radiative loss of a perfect absorber with that gap, a film's efficiency would be 10.3%.", "Spin–orbit coupling, which is left out, narrows the least direct gap by 0.14 eV, and may move the onsets by as much.", "The remaining notes are on the crystal's structure and ground state.", "Its Ce comes out tetravalent, with no moment, which is doubtful in a compound without N, O, F or Cl: in our tests Ce was trivalent in all 30 such compounds that had a gap and a measured structure, though most of their formulas ask for that. So the real crystal, if it exists, may have moments on Ce, and then a narrower gap or none, whatever the method's usual error."]}, "run_times": {"this_property": ["HSE06 single point with band energies (9 atoms, 80 k-points, bands at 4 k-points): 2.0 min on 16 vCPUs (AMD EPYC).", "r²SCAN+rVV10 single point with independent-particle optics (9 atoms, 80 k-points, 85 bands, k·p interpolation between the k-points): 40 s on 4 vCPUs (AMD EPYC).", "r²SCAN+rVV10 single point with independent-particle optics (9 atoms, 80 k-points, 1 k-point for the optics, 27 empty bands): 31 s on 4 vCPUs (AMD EPYC).", "Together these used 38 vCPU-minutes."]}}